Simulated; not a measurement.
{"formula": "RbGaH2AsO4F3", "space_group": "C2/c", "property": "large polarons", "method": {"name": "r²SCAN, by Fröhlich's model and Feynman's solution of it, from the band masses, the Born charges and the vibrations at Γ", "program": "dft", "known_error": "In our tests on six simple semiconductors and halides, the electrons' coupling lay within 20% of the value that follows from measurements in five (listed by Devreese, arXiv:cond-mat/0004497) and was half of it in CuCl (whose measured phonon we took from memory), and holes, edges of d or f bands and compounds of Pb, Bi or Po weren't tested."}, "notes": ["Spin–orbit coupling is left out. Where an edge is made of the levels of As, other than s levels, it can change that carrier's mass severalfold, and the other values change with the mass.", "Masses are in electron masses, at the polar phonons' energy from each band edge, and α is the Fröhlich coupling. The model leaves out short-range forces, which can trap a carrier whatever its α.", "Here k is in the reciprocal vectors of the cell that is given.", "The remaining notes are on the crystal's structure and ground state.", "The gap in r²SCAN is typically 20 to 30% too narrow, by our tests."], "caution": "Some of these results are doubtful; see the notes after them.", "structure": {"cell": {"a": 11.887, "b": 8.628, "c": 7.281, "beta": 120.76}, "sites": [["Rb", "4c", 0.25, 0.25, 0], ["Ga", "4a", 0, 0, 0], ["H", "8f", 0.2014, 0.4123, 0.4188], ["As", "4e", 0, 0.3022, 0.25], ["O", "8f", 0.0645, 0.2001, 0.132], ["O", "8f", 0.1214, 0.4236, 0.4286], ["F", "4e", 0, 0.9173, 0.25], ["F", "8f", 0.1735, 0.0661, 0.6095]], "relaxed_in": "r²SCAN", "starting_structure": "a calculated one from the Materials Cloud three-dimensional crystals database, as copied in the data set Massive Atomic Diversity"}, "values": {"electron_frohlich_coupling": null, "electron_polaron_binding_meV": null, "electron_polaron_mass_m_e": null, "hole_frohlich_coupling": null, "hole_polaron_binding_meV": null, "hole_polaron_mass_m_e": null, "mean_longitudinal_polar_phonon_meV": null}, "ground_state": {"method": "r²SCAN", "program": "dft", "energy_above_hull_meV_per_atom": 0, "magnetic_order": "none"}, "notes_on_the_results": {"notes": ["A polar vibration is so soft that the coupling depends on small errors in the forces. The lowest polar one lies at 28 cm⁻¹, and its kinetic energy is 59% Rb and 27% O. Adding (2.5 meV)² to the square of each vibration's energy changes the coupling by more than our limit of 8%.", "ε∞ is 2.31 and ε₀ is 6.33, and 1/ε∞ − 1/ε₀, as a mean over directions, is 0.274. The longitudinal polar modes that screen most lie between 10 and 114 meV. One mean stands for them only roughly. Of all this, only ε∞ counts as a value.", "Electrons, at Γ: the conductivity mass is 0.55, and α uses ⟨√m⟩² = 0.55. Summed over the polar modes, α is 4.31, and with a mean phonon of 39 meV the length √(ħ/2mω) is 13.3 Å. The polaron is bound by 179 meV, and its mass is 1.6. None of these numbers for the electrons counts as a value, since they rest on that soft vibration.", "Holes, at the zone-boundary point k = (0.5, 0.5, 0): the conductivity mass is 7.5, and α uses ⟨√m⟩² = 8.5. Summed over the polar modes, α is 16.93, and with a mean phonon of 39 meV the length √(ħ/2mω) is 3.4 Å. The polaron is bound by 1300 meV, and its mass is 11000. The polaron's binding and mass are unsure, since so strongly coupled a carrier may well trap itself and hop, which a large polaron's model doesn't describe. None of these numbers for the holes counts as a value, since they rest on that soft vibration."]}, "run_times": {"this_property": ["r²SCAN DFPT Γ-point phonons, permittivity and Born charges with their ground state (24 atoms, 36 k-points, further k-points of its own for the field's response): 85 s on 16 vCPUs (Intel Xeon).", "r²SCAN single point with band energies, 2 runs (24 atoms, 36 k-points): 15 s (bands at 189 k-points) and 32 s (bands at 105 k-points) on 16 vCPUs (Intel Xeon).", "Together these used 35 vCPU-minutes."]}}